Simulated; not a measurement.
{"formula": "ZrTaZn6", "space_group": "P4/mmm", "property": "plasma frequency and Fermi velocity", "method": {"name": "r²SCAN", "program": "The DFT code and BoltzTraP2 26.3.1", "known_error": "In our tests on 28 metals, its plasma frequencies missed the measured ones by 13% in the median and were mostly too high, most of all in the magnets Fe and FeSn, at 1.7 and 2.6 times the measured."}, "notes": ["BoltzTraP2 interpolated the bands from 165 irreducible k-points. The sums over the Fermi surface are at 300 K, without spin–orbit coupling. The plasma frequency is Drude's, unscreened. All electrons are taken to have one mean free path λ, which isn't calculated. Correlations that make electrons heavier are left out."], "structure": {"cell": {"a": 3.964, "c": 7.898}, "sites": [["Zr", "1a", 0, 0, 0], ["Ta", "1b", 0, 0, 0.5], ["Zn", "1c", 0.5, 0.5, 0], ["Zn", "1d", 0.5, 0.5, 0.5], ["Zn", "4i", 0, 0.5, 0.2585]], "relaxed_in": "r²SCAN", "starting_structure": "a calculated one, made by putting other elements into a structure from the Materials Project or the Crystallography Open Database and relaxing it with the learned potential PET-OMat"}, "values": {"plasma_frequency_eV": 4.21, "rms_fermi_velocity_1e5_m_per_s": 4.81, "resistivity_times_mean_free_path_1e-16_ohm_m2": 14.5, "lowest_plasma_frequency_eV": 3.88, "highest_plasma_frequency_eV": 4.37, "resistivity_times_mean_free_path_along_best_axis_1e-16_ohm_m2": 13.3, "resistivity_times_mean_free_path_along_worst_axis_1e-16_ohm_m2": 17.7}, "ground_state": {"method": "r²SCAN", "program": "dft", "energy_above_hull_meV_per_atom": 49, "magnetic_order": "none"}, "notes_on_the_results": {"notes": ["The plasma frequency is 4.37 eV in the ab plane and 3.88 along c, with a root mean square of 4.21. On their own k-mesh, these sums have 0.46 states per eV and atom at the Fermi level.", "The resistivity times λ is 13.3 × 10⁻¹⁶ Ω m² in the ab plane and 17.7 along c, with a harmonic mean of 14.5."]}, "run_times": {"this_property": ["r²SCAN single point with band energies, 2 runs (8 atoms, 384 k-points): 12 s (bands at 165 k-points) and 14 s (bands at 72 k-points) on 4 vCPUs (AMD EPYC).", "r²SCAN single point with band energies (8 atoms, 384 k-points, bands at 320 k-points): 8 s on 16 vCPUs (AMD EPYC).", "BoltzTraP2, band interpolation and Boltzmann transport, 2 runs (8 atoms): 6 s (6 bands, 72 irreducible k-points) and 8 s (7 bands, 165 irreducible k-points) on 4 vCPUs (AMD EPYC).", "Together these used 4.8 vCPU-minutes."]}}